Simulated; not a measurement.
{"material": "amorphous TiO₂", "defect": "Cr in place of Ti", "method": "These results are calculated by density functional theory, in the hybrid HSE06 unless a key names another functional. The film is modelled by 6 periodic cells, with no surface, which were chosen from 8 for a low energy and a wide gap. First the learned potential PET-MAD-S 1.6 quenched them from the melt at about 50 K/ps, with springs to keep hot anions from pairing. r²SCAN then aged each by keeping whichever of over 100 local disturbances lowered it, and r²SCAN+rVV10 relaxed it to zero stress. Plain r²SCAN then relaxed its atoms once more. Each site is a random Ti atom of a cell. The film only relaxes about the defect, and isn't melted or annealed with it, so an impurity that was there during growth may be bonded otherwise. Our plane-wave PAW DFT code relaxed each charge at fixed volume and spin, first in r²SCAN (500 eV) from distorted starts and from the neighbouring charges' structures, and then in HSE06 (450 eV) from the best of those, at Γ. Spin–orbit coupling and zero-point motion are left out. Charged cells have Kumagai and Oba's correction, and vertical levels that of Gake et al., both in our own code, with the film's dielectric constants from perturbation theory in r²SCAN, at Γ in one to three of its cells.", "known_error": "In our tests, mostly on vacancies, H and main-group guests in oxides and nitrides, a site's thermodynamic level in HSE06 moved by 0.05 eV in VASP at the same structures (root mean square), by 0.2 in a cell four times as large, and by 0.2 with 60% more starts, which moved a mean of six sites by 0.1. Most hardly moved, and a few by 1 eV or more. Those starts moved HSE06's vertical levels by 0.4 eV, and formation energies in both HSE06 and r²SCAN by 0.2, apart from two sites in Si₃N₄. Where we compared them, HSE06's gaps of such cells lay from about 1.5 eV under measured ones (SiO₂ and AlN) to about 1 over (Nb₂O₅), so whether a level near an edge is in a real film's gap isn't settled.", "check_against_measurements": "In HSE06, eleven vertical levels in amorphous oxides were 0.9 eV from measured absorption, photoemission and detrapping energies (root mean square), which misses our bar of 0.6, though an absorption also has the attraction that these leave out. The error in a change was 1.2 eV, against 2.1 for predicting none. HSE06's thermodynamic levels in two silicate glasses failed against redox potentials in melts: under 80% of pairs were in order, and changes were worse than predicting none. A melt compensates each charge and these cells don't, and the errors follow the defect's charge, by about 1 eV for each unit.", "definitions": "A level is the Fermi level at which two relaxed charges are equal in energy, whatever barrier lies between them. A vertical level keeps the atoms of its first charge, and has no attraction between electron and hole. Each method's edges are its own highest filled and lowest empty levels of the same cell with nothing added. They can be tail states, and they and the film's own traps can lie on the miscoordinated atoms that a fast quench leaves. U is the level at which a charge gains an electron less that at which it loses one. It is given only at sites where every carrier is on or beside the defect, and the spin on the Cr changes in both steps with no bond between anions made or broken, so its mean needn't be the difference of the mean levels. A carrier counts as spread if under about half of it lies in a sphere of 15 atoms' volume. So small a cell can't hold a shallow, hydrogen-like state. A state with no unpaired electron is spin-restricted. Each method has its own state of each charge, which is the lowest that it found, except that one with a spread carrier has to be 0.7 eV lower to count, and one with a carrier trapped elsewhere 0.5 eV. Charges that weren't tried can be lower, as the film itself can trap further carriers. A bond is any contact within 0.45 Å of the covalent radii's sum that no third atom bridges at over 80°. Formation energies have the Fermi level at the method's own valence edge, and exchange atoms with bcc Cr and ω-Ti. They leave out what the glass itself gained, where undoing the defect shows a gain. If the Cr held all the change, its formal valence would be the charge plus 4. An atom's spin or share is that in its Voronoi cell.", "charges_tried": ["+2", "+1", "0", "−1", "−2"], "site": "3 of 6", "place_angstrom": [1.07, 6.27, 8.04], "bonds_of_the_Ti_that_was_there_in_r2scan": "O at 1.80, O at 1.85, O at 1.86, O at 2.01, O at 2.04, O at 2.24 Å", "the_host_cells_atoms_by_number_of_bonds_in_r2scan": {"O": {"2": 15, "3": 51, "4": 6}, "Ti": {"5": 11, "6": 23, "7": 2}}, "structure_before_relaxing_made_from_the_r2scan_host": {"lattice_angstrom": [[10.487, 0.106, 0.014], [0.114, 10.981, 0.241], [0.017, 0.239, 10.713]], "positions_angstrom": {"O1": [6.76, 10.45, 10.22], "O2": [5.53, 4.83, 2.28], "O3": [4.77, 5.55, 10.15], "O4": [4.25, 8.07, 8.54], "O5": [6.57, 1.28, 1.33], "O6": [2.35, 3.66, 6.35], "O7": [2.44, 10.53, 4.53], "O8": [7.01, 5.62, 9.1], "O9": [0.89, 9.74, 0.11], "O10": [2.96, 9.18, 2.09], "O11": [5.14, 6.14, 7.32], "O12": [2.54, 11.28, 7.85], "O13": [1.26, 11.02, 2.43], "O14": [10.51, 5.24, 1.99], "O15": [5.25, 8.4, 5.93], "O16": [8.03, 5.24, 6.68], "O17": [10.33, 3.77, 10.89], "O18": [1.51, 1.32, -0.18], "O19": [10.34, 4.93, 7.31], "O20": [3.52, 6.74, 1.22], "O21": [10.3, 7.32, 6.8], "O22": [0.78, 2.41, 7.95], "O23": [7.03, 9.34, 4.1], "O24": [3.74, 6.77, 4.85], "O25": [6.07, 3.58, 7.82], "O26": [4.7, 3.18, 0.64], "O27": [0.74, 2.7, 3.22], "O28": [9.84, 6.08, 9.46], "O29": [2.83, 9.12, 6.83], "O30": [0.33, 7.08, 0.6], "O31": [8.21, 10.33, 1.95], "O32": [8.21, 3.77, 2.57], "O33": [4.35, 1.87, 6.59], "O34": [9.52, 1.55, 1.7], "O35": [2.28, 6.34, 6.64], "O36": [9.49, 0.78, 10.05], "O37": [1.32, 7.17, 3.48], "O38": [3.7, 0.89, 0.93], "O39": [1.83, 5.41, 9.43], "O40": [3.73, 10.24, 10.18], "O41": [3.15, 4.97, 3.31], "O42": [10.23, 10.97, 6.58], "O43": [1.46, 1.49, 5.5], "O44": [0.58, 9.13, 5.17], "O45": [6.75, 1.93, 5.93], "O46": [3.51, 2.12, 3.72], "O47": [2.32, 4.02, 0.86], "O48": [6.95, 8.31, 8.52], "O49": [8.75, 9.08, 10.48], "O50": [0.47, 4.95, 4.96], "O51": [6.54, 6.06, 4.81], "O52": [5.69, 9.83, 1.75], "O53": [7.14, 3.56, 0.11], "O54": [5.52, 7.39, 3.0], "O55": [8.14, 7.61, 2.1], "O56": [1.34, 7.93, 8.83], "O57": [5.59, 1.83, 9.49], "O58": [9.43, 2.62, 5.8], "O59": [5.1, 4.12, 5.14], "O60": [5.49, 11.17, 4.68], "O61": [5.88, 7.73, 0.26], "O62": [5.42, 10.62, 7.65], "O63": [3.34, 3.02, 9.01], "O64": [6.24, 2.22, 3.41], "O65": [7.73, 0.83, 7.91], "O66": [9.6, 9.26, 8.29], "O67": [8.37, 7.79, 5.57], "O68": [8.86, 3.25, 8.81], "O69": [8.22, 0.63, 4.18], "O70": [10.38, 9.05, 2.5], "O71": [9.11, 6.4, 3.88], "O72": [7.87, 10.01, 6.6], "Ti73": [10.1, 7.09, 2.41], "Ti74": [6.88, 0.27, 3.06], "Ti75": [0.61, 5.41, 10.81], "Ti76": [2.98, 2.71, 10.76], "Ti77": [8.49, 1.1, 5.98], "Ti78": [5.48, 0.38, 0.22], "Ti79": [4.95, 5.67, 3.89], "Ti80": [7.42, 7.51, 3.91], "Ti81": [9.43, 6.11, 5.74], "Ti82": [3.8, 7.49, 6.71], "Ti83": [4.58, 8.16, 1.65], "Ti84": [1.9, 1.37, 3.67], "Ti85": [3.83, 9.94, 8.34], "Ti86": [7.85, 9.9, 8.75], "Ti87": [0.51, 3.39, 6.18], "Ti88": [2.47, 10.56, 0.81], "Ti89": [1.44, 9.22, 3.44], "Ti90": [6.04, 1.59, 7.64], "Ti91": [1.59, 10.61, 6.23], "Ti92": [5.01, 2.14, 4.78], "Ti93": [0.11, 8.61, 9.93], "Ti94": [6.15, 4.94, 6.49], "Ti95": [5.8, 7.1, 9.22], "Ti96": [2.7, 2.28, 7.46], "Ti97": [3.92, 4.97, 1.14], "Ti98": [9.79, -0.08, 1.13], "Ti99": [6.17, 9.84, 5.77], "Ti100": [9.58, 9.05, 6.4], "Ti101": [9.91, 3.35, 2.09], "Ti102": [5.78, 3.96, 9.72], "Ti103": [6.61, 3.27, 1.87], "Ti104": [2.11, 5.84, 4.5], "Ti105": [8.69, 4.97, 8.52], "Ti106": [7.34, 8.94, 0.95], "Ti107": [10.29, 2.3, 9.58], "Cr108": [1.07, 6.27, 8.04]}}, "gap_in_hse06_ev": 4.27, "gap_in_r2scan_ev": 3.01, "levels": [{"charges": "+2/+1", "above_valence_edge_in_hse06_ev": 1.35, "below_conduction_edge_in_hse06_ev": 2.92, "above_valence_edge_in_r2scan_ev": 1.13}, {"charges": "+1/0", "above_valence_edge_in_hse06_ev": 1.73, "below_conduction_edge_in_hse06_ev": 2.53, "above_valence_edge_in_r2scan_ev": 1.35}, {"charges": "0/−1", "above_valence_edge_in_hse06_ev": 2.07, "below_conduction_edge_in_hse06_ev": 2.2, "above_valence_edge_in_r2scan_ev": 1.71}, {"charges": "−1/−2", "above_valence_edge_in_hse06_ev": 3.79, "below_conduction_edge_in_hse06_ev": 0.48, "above_valence_edge_in_r2scan_ev": 2.96, "notes_on_hse06": ["Here a carrier lies mainly on the film's atoms beyond the defect's first neighbours at charge −2, in a trap that the film has anyway or that the defect made."]}], "vertical_levels": [{"from_charge": "+2", "to_charge": "+1", "above_valence_edge_in_hse06_ev": 2.46, "below_conduction_edge_in_hse06_ev": 1.81}, {"from_charge": "+1", "to_charge": "+2", "above_valence_edge_in_hse06_ev": 0.21, "below_conduction_edge_in_hse06_ev": 4.06}, {"from_charge": "+1", "to_charge": "0", "above_valence_edge_in_hse06_ev": 3.12, "below_conduction_edge_in_hse06_ev": 1.15}, {"from_charge": "0", "to_charge": "+1", "above_valence_edge_in_hse06_ev": 0.44, "below_conduction_edge_in_hse06_ev": 3.82}, {"from_charge": "0", "to_charge": "−1", "above_valence_edge_in_hse06_ev": 3.29, "below_conduction_edge_in_hse06_ev": 0.98}, {"from_charge": "−1", "to_charge": "0", "above_valence_edge_in_hse06_ev": 0.96, "below_conduction_edge_in_hse06_ev": 3.31}], "u_by_charge_in_hse06_ev": {"+1": 0.38, "0": 0.33}, "states_in_hse06": [{"charge": "+2", "unpaired_electrons": 0, "lowest_of_the_charges_tried_at_fermi_levels": "below 1.35 eV", "formation_energy_in_r2scan_ev": 1.22, "correction_included_in_hse06_ev": 0.16, "bonds_of_the_added_Cr": "O at 1.57, O at 1.62, O at 1.64, O at 1.93, O at 1.97 Å", "unpaired_electrons_tried_in_either_method": [0, 2], "starts": {"HSE06": 2, "r²SCAN": 13}, "largest_force_ev_per_angstrom": 0.02, "relaxed_positions_of_atoms_that_moved_over_0.15_angstrom": {"O20": [3.5, 6.78, 1.05], "O24": [3.48, 6.51, 4.95], "O27": [0.86, 2.73, 3.11], "O28": [9.65, 5.95, 9.67], "O34": [9.44, 1.5, 1.9], "O35": [2.37, 6.23, 7.09], "O37": [1.29, 7.21, 3.33], "O39": [1.51, 5.17, 9.17], "O40": [3.62, 10.21, 10.09], "O41": [3.18, 4.98, 3.03], "O47": [2.28, 4.17, 0.62], "O54": [5.32, 7.39, 3.04], "O56": [1.25, 7.68, 8.86], "Ti75": [0.47, 5.36, 10.9], "Ti104": [2.01, 5.75, 4.13]}}, {"charge": "+1", "unpaired_electrons": 1, "carriers": "on or beside the defect", "lowest_of_the_charges_tried_at_fermi_levels": "above 1.35 eV and below 1.73 eV", "formation_energy_in_r2scan_ev": 2.35, "correction_included_in_hse06_ev": 0.03, "bonds_of_the_added_Cr": "O at 1.56, O at 1.74, O at 1.75, O at 1.89, O at 1.94 Å", "atoms_with_most_spin": [{"atom": "Cr108", "spin": 1.0}, {"atom": "O35", "spin": -0.1, "from_the_added_atom_angstrom": 1.6, "bonds": "Cr at 1.56, Ti at 2.04 Å"}], "other_minima": [{"uncorrected_energy_over_this_in_hse06_ev": 0.12, "unpaired_electrons": 1}], "unpaired_electrons_tried_in_either_method": [1], "starts": {"HSE06": 2, "r²SCAN": 8}, "largest_force_ev_per_angstrom": 0.016, "relaxed_positions_of_atoms_that_moved_over_0.15_angstrom": {"O24": [3.47, 6.51, 4.96], "O28": [9.54, 5.96, 9.69], "O34": [9.49, 1.52, 1.91], "O35": [2.39, 6.23, 7.14], "O36": [9.48, 0.88, 10.19], "O39": [1.52, 5.37, 9.38], "O41": [3.19, 4.96, 3.06], "O54": [5.36, 7.38, 3.06], "O56": [1.23, 7.8, 8.91], "Ti75": [0.42, 5.43, 10.83], "Ti87": [0.49, 3.39, 6.36], "Ti104": [2.0, 5.74, 4.14]}}, {"charge": "0", "unpaired_electrons": 2, "carriers": "on or beside the defect", "lowest_of_the_charges_tried_at_fermi_levels": "above 1.73 eV and below 2.07 eV", "formation_energy_in_r2scan_ev": 3.7, "bonds_of_the_added_Cr": "O at 1.72, O at 1.79, O at 1.92, O at 1.95, O at 2.00, O at 2.06 Å", "atoms_with_most_spin": [{"atom": "Cr108", "spin": 1.91}], "other_minima": [{"uncorrected_energy_over_this_in_hse06_ev": 0.07, "unpaired_electrons": 2}], "unpaired_electrons_tried_in_either_method": [0, 2], "starts": {"HSE06": 2, "r²SCAN": 9}, "largest_force_ev_per_angstrom": 0.023, "relaxed_positions_of_atoms_that_moved_over_0.15_angstrom": {"Cr108": [0.94, 6.25, 8.1]}}, {"charge": "−1", "unpaired_electrons": 3, "carriers": "on or beside the defect", "lowest_of_the_charges_tried_at_fermi_levels": "above 2.07 eV and below 3.79 eV", "formation_energy_in_r2scan_ev": 5.41, "correction_included_in_hse06_ev": 0.06, "bonds_of_the_added_Cr": "O at 1.89, O at 1.91, O at 1.93, O at 1.95, O at 2.00, O at 2.08 Å", "atoms_with_most_spin": [{"atom": "Cr108", "spin": 2.75}], "unpaired_electrons_tried_in_either_method": [1, 3], "starts": {"HSE06": 2, "r²SCAN": 10}, "largest_force_ev_per_angstrom": 0.03, "relaxed_positions_of_atoms_that_moved_over_0.15_angstrom": {"O41": [3.12, 4.94, 3.51], "Cr108": [0.9, 6.3, 8.06]}}, {"charge": "−2", "unpaired_electrons": 4, "carriers": "some trapped elsewhere in the film", "lowest_of_the_charges_tried_at_fermi_levels": "above 3.79 eV", "formation_energy_in_r2scan_ev": 8.37, "correction_included_in_hse06_ev": 0.18, "bonds_of_the_added_Cr": "O at 1.90, O at 1.91, O at 1.94, O at 1.94, O at 2.00, O at 2.08 Å", "atoms_with_most_spin": [{"atom": "Cr108", "spin": 2.75}, {"atom": "Ti79", "spin": 0.72, "from_the_added_atom_angstrom": 5.7, "bonds": "O at 1.94, O at 1.98, O at 1.99, O at 2.02, O at 2.06, O at 2.13 Å"}], "other_minima": [{"uncorrected_energy_over_this_in_hse06_ev": 0.04, "unpaired_electrons": 2}, {"uncorrected_energy_over_this_in_hse06_ev": 0.11, "unpaired_electrons": 2}, {"uncorrected_energy_over_this_in_hse06_ev": 0.12, "unpaired_electrons": 4}], "unpaired_electrons_tried_in_either_method": [0, 2, 4], "starts": {"HSE06": 4, "r²SCAN": 13}, "largest_force_ev_per_angstrom": 0.024, "relaxed_positions_of_atoms_that_moved_over_0.15_angstrom": {"O20": [3.57, 6.67, 1.34], "O24": [3.6, 7.02, 4.85], "O41": [3.05, 4.95, 3.66], "Ti79": [4.84, 5.76, 3.94], "Ti104": [2.05, 5.92, 4.68], "Cr108": [0.9, 6.28, 8.08]}}]}